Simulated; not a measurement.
{"formula": "Na2S2O6", "space_group": "P-31m", "property": "refractive index and optical absorption", "method": {"name": "r²SCAN by independent particles, moved to HSE06's gap, without excitons, local fields, phonons or spin–orbit coupling", "program": "dft", "known_error": "In our tests on 54 crystals with direct gaps over 1.2 eV, it missed the refractive index measured below the gap by 3% on average, while Abbe numbers were about a quarter too high, and absorption near the edge was often only half the measured."}, "notes": ["The onsets share the error of HSE06's gap. In our tests on 19 crystals other than halides to which it gave over 6 eV, HSE06 missed the measured gap, mostly an edge of absorption, by 0.65 eV on average, and was usually too narrow.", "The remaining notes are on the crystal's structure and ground state.", "The gap in r²SCAN is typically 20 to 30% too narrow, by our tests."], "caution": "The crystal's structure or ground state is in some doubt; see the notes after the results.", "structure": {"cell": {"a": 5.308, "c": 5.599}, "sites": [["Na", "2c", "1/3", "2/3", 0], ["S", "2e", 0, 0, 0.3071], ["O", "6k", 0.2662, 0, 0.2411]], "relaxed_in": "r²SCAN", "starting_structure": "a calculated one from the Alexandria database"}, "values": {"refractive_index_at_long_wavelengths": 1.59, "electronic_permittivity": 2.52, "refractive_index_at_589_nm": 1.6, "refractive_index_at_589_nm_by_polarisation": {"across c": 1.6, "along c": 1.61}, "birefringence_at_long_wavelengths": 0.01, "birefringence_at_589_nm": 0.017, "abbe_number": 55, "onset_of_direct_absorption_at_1_per_μm_eV": 6.53, "onset_above_band_gap_eV": 0.0, "onset_of_direct_absorption_at_10_per_μm_eV": 6.85, "direct_absorption_at_589_nm_per_μm": 0, "efficiency_of_an_ideal_solar_cell_0.5_μm_thick_by_direct_absorption_percent": 0.0}, "ground_state": {"method": "r²SCAN", "program": "dft", "energy_above_hull_meV_per_atom": 61, "magnetic_order": "none"}, "notes_on_the_results": {"notes": ["Every transition is moved up by 0.99 eV, which makes the least direct gap 6.53 eV, as in HSE06. That is also its band gap.", "The transition across r²SCAN's least direct gap, at A, is allowed: its Kane energy 2|p|²/m is 4.08 eV, as a mean over polarisations (0.00 across c and 12 along c).", "Some polarisation reaches 1 per μm at 6.53 eV, and at 7.73 eV all of them do, a spread of 1.20 eV. By axis, it is first reached at 7.73 eV across c and 6.53 eV along c.", "Up to 14 eV, the mean ε₂, smoothed by 0.1 eV, has 5 peaks, of which the lowest in energy and the most prominent are 1.8 at 7.3 eV, 3.5 at 10.2 eV, 2.9 at 11.6 eV and 1.7 at 13.2 eV.", "The remaining notes are on the crystal's structure and ground state.", "Learned potentials relaxed some other structures of this formula and put them higher, and DFT didn't calculate them, so one may still be lower."]}, "run_times": {"this_property": ["HSE06 single point with band energies (10 atoms, 4×4×4 k-mesh, bands at 1 k-point): 5 s on 16 vCPUs (AMD EPYC).", "r²SCAN single point with independent-particle optics (10 atoms, 150 k-points, 75-point k-mesh for the optics, 66 bands, k·p interpolation between the k-points): 21 s on 4 vCPUs (Intel Xeon).", "r²SCAN single point with independent-particle optics (10 atoms, 150 k-points, 1 k-point for the optics, 21 empty bands): 9 s on 4 vCPUs (Intel Xeon).", "Together these used 3.3 vCPU-minutes."]}}